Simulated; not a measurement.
{"material": "amorphous SiO₂/largely crystalline HfO₂ with an oxide layer of 50% Ca and 50% Nb, at 3.6×10¹⁴ cations/cm²", "family": "thinner and thicker dipole layers between amorphous silica and largely crystalline hafnia", "design": {"dopant": "Ca", "codopant": "Nb", "share": 50, "cations": 4}, "added_cations_1e14_per_cm2": {"Ca": 1.81, "Nb": 1.81}, "method": "Learned potentials made this structure. NEP89 quenched the two films, and PET-MAD relaxed them, and then, with every mass set to 25 u, melted the middle of the stack at 5000 K, held it at 3200 K for 4.5 ps, cooled it to 1400 K in 9 ps and then to 100 K, and relaxed it. r²SCAN at 500 eV (PAW, Γ point, dipole correction) then relaxed it for up to 12 steps, towards 0.12 eV/Å. Atoms tagged 0 stayed where the potentials put them, and those tagged 2 moved as one body. The undoped stacks' and crystalline oxides' values were calculated beforehand in the DFT code, with the same PAW files. A threshold shift is the vacuum step of a blank, which is the same stack with a layer of HfO₂, less this stack's. The blank's layer has as many cations as this one. What HSE06 adds to the blank is taken from a blank with eight. No cell was tested for whether bonds still join the silica to the hafnia.", "check_against_measurements": "At this dose the method failed its check. With La, Al and Y, mean shifts from the blank were 0.165 V off, where predicting no shift gives 0.166, though the three came out in the measured order. From the stack with no layer, which wasn't the check's zero, they were 0.05 V off. The measured values were interpolated or scaled from other doses, and the other elements and quantities are unchecked at this one. No measured shift was compared for Ca. No measured shift was compared for Nb.", "limits": "There is no silicon channel, gate metal or fixed charge, and the layer was put at the interface by hand. The potentials have no explicit long-range electrostatics. PET-MAD's energies favour large dipoles more than r²SCAN's do, so it probably exaggerates differences between layers. The slab's free faces can set its gap. The melt's height is fixed by an assumed volume for each oxide, which the added thickness mostly repeats.", "note": "This is one small glass. Its step scatters from glass to glass by 0.6 to 1.2 V, depending on the layer, so only the mean of many is a prediction. A state's shares are as the DFT code divides it among the atoms, and another division would give other shares.", "zero_of_the_shifts": "The blank only adds HfO₂ to HfO₂, which should shift nothing, yet its vacuum step lies 0.21 ± 0.05 V from that of the stack with no layer, for an unknown cause. So the zero of these shifts is unsure by about that much, and those from the blank were mostly more negative than the measured ones.", "threshold_shift_of_all_cells_V": {"mean": -0.224, "standard_error": 0.067, "cells": 128, "mean_from_the_stack_with_no_layer": -0.011}, "r2SCAN": {"vacuum_step_hafnia_less_silica_eV": -0.742, "slab_gap_eV": 3.493, "highest_filled_state_shares": {"O": 0.93, "Si": 0.01, "Hf": 0.04, "Nb": 0.01, "Ca": 0.01}, "lowest_empty_state_shares": {"O": 0.31, "Si": 0.02, "Hf": 0.01, "Nb": 0.65, "Ca": 0.0}, "threshold_shift_V": -0.506, "largest_force_left_eV_per_angstrom": 0.117, "dopants": {"Ca": {"effective_coordination_number": 5.58, "oxygen_bond_angstrom": 2.349, "share_of_its_oxygens_on_Si": 0.27, "share_of_its_oxygens_on_Hf": 0.64}, "Nb": {"effective_coordination_number": 4.17, "oxygen_bond_angstrom": 1.895, "share_of_its_oxygens_on_Si": 0.5, "share_of_its_oxygens_on_Hf": 0.25}}, "Si_O_Si_bridges": 44, "oxygens_on_one_Si": 8, "O_O_bonds": 0}, "structure_from_the_learned_potentials": {"cell_angstrom": [10.5, 10.5, 28.0], "elements": "O O O O O O O O O O Si O O Si O Si O Si Si Si O O Si O Si Si O O O O O O O O O Si Si Si Si O O O O Si Si Si Si O O O O O O Si O Si Si Si O Si Si O O O Si O O O O O O O Hf O O Hf O O O Hf Hf O Hf O Hf Hf Hf Hf O Hf O O Hf O O O Hf Hf Hf O O O O O O O O O O O O Hf Hf O Hf Hf O O O Hf O O Hf O O O O O Hf O O O O O O Hf O O Hf O O O O Hf O O Nb O O O Ca Nb O O Ca", "tags": "00000010100110011001011100111000000101111111001101010010101110101011111111121122221111221121212211222221111222121122121111112121212212212211222211111111111", "positions_angstrom": [[5.554, 1.892, 6.332], [6.562, 4.452, 5.823], [10.26, 9.547, 7.769], [0.335, 1.472, 8.888], [4.855, 10.169, 7.696], [3.696, 0.195, 5.355], [9.958, 5.082, 12.612], [0.95, 10.071, 5.442], [1.868, 8.05, 12.163], [6.982, 8.707, 7.797], [5.445, 3.518, 6.626], [4.405, 8.021, 12.868], [4.692, 1.198, 11.118], [2.313, 3.588, 6.259], [0.058, 5.784, 8.034], [3.426, 7.462, 9.611], [2.968, 4.966, 12.844], [0.138, 5.9, 6.42], [1.889, 1.726, 8.491], [3.338, 8.781, 11.965], [4.656, 7.613, 8.601], [2.004, 7.126, 8.941], [2.997, 3.624, 13.883], [8.122, 4.244, 10.007], [2.177, 0.62, 5.815], [10.296, 10.442, 9.097], [9.389, 2.767, 14.122], [2.876, 2.361, 12.78], [9.527, 2.587, 11.524], [8.821, 9.131, 5.738], [3.919, 3.954, 6.168], [5.776, 3.847, 8.216], [0.394, 7.495, 6.07], [2.238, 0.575, 7.424], [6.264, 9.827, 5.556], [6.012, 0.308, 11.123], [7.304, 8.705, 6.183], [3.462, 2.158, 11.199], [0.851, 6.06, 9.41], [4.285, 3.486, 14.871], [8.912, 0.331, 9.844], [6.074, 5.33, 10.323], [3.456, 8.893, 10.361], [3.016, 4.979, 11.176], [7.601, 5.665, 6.266], [6.919, 4.729, 9.02], [8.655, 1.231, 11.181], [6.213, 10.06, 12.509], [7.612, 5.646, 7.888], [3.717, 6.349, 10.741], [9.173, 5.46, 5.819], [9.893, 7.97, 12.495], [2.057, 3.175, 7.807], [10.387, 9.056, 6.226], [0.492, 9.564, 10.377], [5.102, 0.3, 6.212], [7.341, 5.003, 11.292], [5.566, 8.991, 8.562], [1.619, 4.921, 10.319], [0.532, 9.004, 11.924], [9.159, 3.624, 12.756], [7.103, 7.134, 5.729], [7.561, 4.038, 12.578], [1.957, 2.213, 5.393], [9.551, 6.515, 11.866], [1.336, 4.87, 5.909], [5.993, 9.667, 9.963], [7.948, 6.445, 11.709], [3.876, 3.678, 10.818], [10.234, 6.629, 10.405], [2.536, 1.657, 9.971], [7.092, 1.513, 10.96], [1.022, 3.152, 16.562], [7.267, 8.824, 15.228], [8.182, 7.017, 18.967], [1.224, 7.254, 21.112], [4.711, 6.881, 19.001], [8.205, 1.875, 18.976], [8.223, 5.888, 22.588], [9.974, 4.588, 22.217], [4.726, 2.004, 21.115], [4.726, 5.885, 22.584], [9.901, 5.846, 18.361], [4.373, 0.167, 14.901], [8.258, 3.187, 17.289], [6.458, 5.56, 18.476], [6.472, 9.837, 22.214], [6.476, 4.592, 22.215], [2.119, 8.971, 14.973], [6.613, 0.538, 18.49], [6.472, 8.365, 20.822], [2.916, 2.171, 16.998], [1.223, 2.003, 21.116], [1.179, 6.893, 18.983], [1.222, 8.694, 22.637], [8.222, 0.635, 22.592], [4.656, 8.018, 17.244], [10.03, 0.66, 18.528], [9.972, 9.839, 22.215], [2.975, 3.114, 20.831], [9.974, 3.115, 20.829], [8.221, 8.694, 22.634], [4.727, 3.445, 22.642], [0.705, 10.224, 13.012], [6.135, 9.293, 17.796], [2.985, 6.707, 16.881], [6.57, 1.726, 16.862], [4.72, 0.635, 22.587], [9.974, 8.364, 20.825], [2.974, 8.366, 20.825], [1.181, 1.906, 19.047], [8.223, 7.253, 21.11], [2.891, 5.633, 18.544], [9.788, 4.428, 16.749], [4.723, 7.253, 21.11], [2.975, 4.588, 22.217], [8.244, 4.514, 18.771], [1.224, 5.884, 22.586], [6.493, 6.87, 17.035], [4.894, 2.966, 16.77], [6.582, 4.217, 16.822], [4.52, 4.384, 18.197], [7.969, 8.297, 17.007], [3.451, 9.538, 17.636], [8.225, 3.446, 22.642], [9.742, 7.278, 16.939], [9.971, 5.836, 20.63], [3.15, 10.28, 12.514], [8.224, 2.002, 21.117], [1.065, 10.052, 18.197], [1.223, 3.442, 22.645], [2.966, 0.587, 20.631], [4.724, 7.836, 15.311], [2.974, 5.838, 20.631], [9.969, 0.586, 20.632], [2.814, 0.715, 18.467], [4.723, 8.693, 22.638], [6.471, 0.587, 20.631], [5.667, 9.204, 14.192], [4.774, 1.527, 18.853], [1.221, 0.634, 22.589], [6.475, 5.837, 20.627], [6.476, 3.116, 20.828], [2.972, 9.84, 22.215], [9.919, 1.904, 16.92], [1.402, 4.449, 18.041], [2.591, 0.083, 14.316], [8.489, 9.922, 18.16], [9.419, 10.243, 15.376], [1.252, 1.316, 14.956], [3.025, 6.85, 14.395], [9.925, 0.8, 14.113], [8.826, 0.396, 12.578], [1.753, 3.966, 14.869], [1.297, 8.281, 17.034]]}, "structure_after_r2SCAN": {"cell_angstrom": [10.5, 10.5, 28.0], "elements": "O O O O O O O O O O Si O O Si O Si O Si Si Si O O Si O Si Si O O O O O O O O O Si Si Si Si O O O O Si Si Si Si O O O O O O Si O Si Si Si O Si Si O O O Si O O O O O O O Hf O O Hf O O O Hf Hf O Hf O Hf Hf Hf Hf O Hf O O Hf O O O Hf Hf Hf O O O O O O O O O O O O Hf Hf O Hf Hf O O O Hf O O Hf O O O O O Hf O O O O O O Hf O O Hf O O O O Hf O O Nb O O O Ca Nb O O Ca", "tags": "00000010100110011001011100111000000101111111001101010010101110101011111111121122221111221121212211222221111222121122121111112121212212212211222211111111111", "positions_angstrom": [[5.554, 1.892, 6.332], [6.562, 4.452, 5.823], [10.26, 9.547, 7.769], [0.335, 1.472, 8.888], [4.855, 10.169, 7.696], [3.696, 0.195, 5.355], [9.944, 5.122, 12.564], [0.95, 10.071, 5.442], [1.827, 8.129, 12.122], [6.982, 8.707, 7.797], [5.445, 3.518, 6.626], [4.386, 8.135, 12.67], [4.698, 1.317, 11.114], [2.313, 3.588, 6.259], [0.058, 5.784, 8.034], [3.383, 7.496, 9.553], [2.822, 5.027, 12.734], [0.138, 5.9, 6.42], [1.889, 1.726, 8.491], [3.273, 8.89, 11.839], [4.656, 7.613, 8.601], [1.976, 7.147, 8.868], [2.724, 3.7, 13.753], [8.137, 4.267, 9.996], [2.177, 0.62, 5.815], [10.296, 10.442, 9.097], [9.387, 2.839, 14.122], [2.688, 2.409, 12.681], [9.527, 2.602, 11.521], [8.821, 9.131, 5.738], [3.919, 3.954, 6.168], [5.776, 3.847, 8.216], [0.394, 7.495, 6.07], [2.238, 0.575, 7.424], [6.264, 9.827, 5.556], [5.992, 0.395, 11.067], [7.304, 8.705, 6.183], [3.411, 2.196, 11.168], [0.828, 6.105, 9.388], [3.963, 3.543, 14.759], [8.937, 0.324, 9.897], [6.066, 5.329, 10.317], [3.351, 8.957, 10.235], [2.96, 5.01, 11.087], [7.601, 5.665, 6.266], [6.919, 4.729, 9.02], [8.628, 1.267, 11.193], [6.179, 10.198, 12.472], [7.612, 5.646, 7.888], [3.658, 6.385, 10.683], [9.173, 5.46, 5.819], [9.864, 8.008, 12.495], [2.057, 3.175, 7.807], [10.387, 9.056, 6.226], [0.497, 9.548, 10.335], [5.102, 0.3, 6.212], [7.346, 5.023, 11.275], [5.566, 8.991, 8.562], [1.57, 4.928, 10.241], [0.473, 9.059, 11.898], [9.163, 3.655, 12.743], [7.103, 7.134, 5.729], [7.56, 4.062, 12.56], [1.957, 2.213, 5.393], [9.532, 6.558, 11.84], [1.336, 4.87, 5.909], [5.954, 9.699, 9.959], [7.933, 6.479, 11.669], [3.824, 3.71, 10.765], [10.235, 6.699, 10.393], [2.538, 1.629, 9.947], [7.09, 1.576, 10.852], [0.513, 3.207, 16.208], [7.057, 8.978, 15.092], [7.705, 7.057, 18.72], [0.719, 7.313, 20.836], [4.199, 6.96, 18.737], [7.758, 1.917, 18.702], [7.719, 5.948, 22.312], [9.47, 4.648, 21.941], [4.222, 2.064, 20.839], [4.222, 5.945, 22.308], [9.463, 5.836, 18.102], [4.181, 0.336, 14.788], [7.774, 3.209, 17.026], [5.961, 5.591, 18.219], [5.968, 9.897, 21.938], [5.972, 4.652, 21.939], [1.956, 9.093, 14.755], [6.163, 0.565, 18.241], [5.968, 8.424, 20.546], [2.433, 2.269, 16.792], [0.718, 2.062, 20.84], [0.696, 6.952, 18.705], [0.718, 8.753, 22.361], [7.717, 0.695, 22.315], [4.161, 8.124, 17.025], [9.568, 0.679, 18.247], [9.467, 9.899, 21.939], [2.47, 3.174, 20.554], [9.47, 3.174, 20.553], [7.716, 8.754, 22.358], [4.223, 3.504, 22.365], [0.559, 10.35, 12.908], [5.678, 9.315, 17.597], [2.518, 6.818, 16.576], [6.139, 1.735, 16.62], [4.216, 0.695, 22.311], [9.47, 8.424, 20.549], [2.469, 8.425, 20.549], [0.642, 1.98, 18.752], [7.719, 7.312, 20.834], [2.386, 5.73, 18.249], [9.307, 4.416, 16.486], [4.218, 7.313, 20.834], [2.47, 4.648, 21.941], [7.771, 4.557, 18.5], [0.72, 5.944, 22.309], [6.013, 6.9, 16.793], [4.431, 2.964, 16.654], [6.096, 4.229, 16.618], [4.033, 4.462, 17.99], [7.53, 8.275, 16.878], [3.0, 9.688, 17.324], [7.72, 3.505, 22.365], [9.275, 7.234, 16.694], [9.467, 5.896, 20.353], [3.052, 10.382, 12.382], [7.72, 2.062, 20.841], [0.614, 10.059, 18.027], [0.719, 3.502, 22.368], [2.462, 0.646, 20.354], [4.436, 7.992, 15.115], [2.469, 5.897, 20.354], [9.465, 0.646, 20.356], [2.31, 0.795, 18.216], [4.219, 8.753, 22.362], [5.966, 0.647, 20.354], [5.467, 9.35, 14.082], [4.307, 1.607, 18.571], [0.716, 0.694, 22.313], [5.971, 5.896, 20.351], [5.972, 3.175, 20.552], [2.468, 9.9, 21.939], [9.423, 1.829, 16.53], [0.92, 4.534, 17.7], [2.426, 0.215, 14.172], [8.015, 9.946, 17.964], [9.56, 9.911, 15.329], [1.025, 1.383, 14.844], [2.813, 6.955, 14.179], [9.749, 0.734, 14.198], [8.664, 0.479, 12.64], [1.423, 4.058, 14.632], [0.737, 8.401, 16.643]]}, "run_times": ["melt and quench of 2 cells with the learned potential PET-MAD, 64 runs (155 atoms): 2,238 to 5,243 s each on 4 vCPUs (AMD EPYC, Intel Xeon).", "r²SCAN relaxation, 128 runs (155 atoms): 98 to 640 s each on 16 vCPUs (AMD EPYC, Intel Xeon).", "HSE06 single point, 4 runs (155 atoms): 400 to 647 s each on 16 vCPUs (AMD EPYC)."]}